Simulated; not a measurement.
{"formula": "Ag8GeS6", "space_group": "Pna2_1", "property": "the band gap as a Kohn–Sham gap plus an explicit derivative discontinuity", "method": {"name": "the GLLB-SC potential, starting from the crystal as relaxed in r²SCAN", "program": "GPAW 26.7.0", "run_in": "GLLB-SC", "in_general": "Kuisma and colleagues' potential (2010) models exact exchange, and jumps when an electron is added. It runs self-consistently on the ground state's structure, in any antiferromagnetic order, without spin–orbit coupling. Against measured gaps (Tran and Blaha's list, 2017), at measured cells, ours err by 0.35 eV without bias for 29 common s–p semiconductors. They average 0.8 eV too high for 19 wide-gap insulators, and 0.9 too low for four copper(I) compounds. GPAW gives the levels and the discontinuity, and our own scripts find the band edges. Any check in JDFTx uses pseudopotentials from an atomic solver of our own, since it can't read GPAW's files."}, "values": {"band_gap_in_GLLB-SC_in_eV": 1.33, "excess_of_the_least_direct_gap_over_the_band_gap_in_GLLB-SC_in_eV": 0}, "structure": {"cell": {"a": 15.187, "b": 7.489, "c": 10.618}, "sites": [["Ag", "4a", 0.0137, 0.0175, 0], ["Ag", "4a", 0.059, 0.2337, 0.2236], ["Ag", "4a", 0.0683, 0.5725, 0.9048], ["Ag", "4a", 0.0911, 0.6064, 0.5825], ["Ag", "4a", 0.1324, 0.2698, 0.7582], ["Ag", "4a", 0.2234, 0.0057, 0.9714], ["Ag", "4a", 0.2305, 0.8765, 0.5755], ["Ag", "4a", 0.2407, 0.6353, 0.7945], ["Ge", "4a", 0.1234, 0.7317, 0.2372], ["S", "4a", 0.004, 0.7274, 0.1164], ["S", "4a", 0.1139, 0.8259, 0.7549], ["S", "4a", 0.1204, 0.2709, -0.0056], ["S", "4a", 0.1217, 0.4942, 0.3631], ["S", "4a", 0.1276, 0.9727, 0.3612], ["S", "4a", 0.2402, 0.7286, 0.1125]], "relaxed_in": "r²SCAN", "starting_structure": "a measured one from the Crystallography Open Database"}, "notes_on_the_results": {"notes": ["Band gap in GLLB-SC, by GPAW, on the structure that r²SCAN gave: 1.33 eV, direct, at Γ.", "The Kohn–Sham levels lie 0.92 eV apart, and the derivative discontinuity raises the empty ones by 0.41 eV.", "Band gap in r²SCAN itself, by our DFT code in the ground state: 0.95 eV, direct, at Γ."]}, "run_times": {"this_calculation": ["GPAW, GLLB-SC ground state and band-edge search (60 atoms, 16 k-points): 3.8 h on 32 vCPUs (AMD EPYC)."]}}